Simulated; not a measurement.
{"formula": "BeSb2F12", "space_group": "P1", "property": "electric field gradients and quadrupole couplings", "method": {"name": "r²SCAN+rVV10", "program": "dft", "known_error": "In our tests on 74 crystals, 83 quadrupole couplings of various elements lay typically 10% from the measured ones, and within 25% four times in five, though small ones can be far off."}, "notes": ["The gradients are for atoms at rest. Vzz is the tensor's principal value of largest size. A coupling is the size of eQVzz/h, for the isotope's tabulated quadrupole moment Q (Stone, IAEA, INDC(NDS)-0833, 2021). A site's number counts its element's sites in the structure's order.", "Spin–orbit coupling is left out, which can move the gradients at and beside Sb. In our tests it moved some heavy elements' by next to nothing, and Bi's in Bi₂Se₃ by over half.", "The remaining notes are on the crystal's structure and ground state.", "The gap of a halide in r²SCAN+rVV10 is typically 25 to 35% too narrow, by our tests."], "caution": "Some of these results are doubtful; see the notes after them.", "structure": {"cell": {"a": 4.866, "b": 4.816, "c": 8.459, "alpha": 74.2, "beta": 83.88, "gamma": 79.77}, "sites": [["Be", "1a", 0, 0, 0], ["Sb", "1a", 0.0367, 0.3483, 0.2819], ["Sb", "1a", 0.5714, 0.8674, 0.7545], ["F", "1a", 0.1362, 0.7248, 0.1306], ["F", "1a", 0.1566, 0.4326, 0.4611], ["F", "1a", 0.2109, 0.0624, 0.8441], ["F", "1a", 0.388, 0.1717, 0.2199], ["F", "1a", 0.4088, 0.8413, 0.5725], ["F", "1a", 0.4577, 0.5321, 0.896], ["F", "1a", 0.656, 0.2387, 0.6533], ["F", "1a", 0.6831, 0.5694, 0.2825], ["F", "1a", 0.7206, 0.9333, 0.9537], ["F", "1a", 0.9101, -0.0005, 0.3907], ["F", "1a", 0.9388, 0.273, 0.0709], ["F", "1a", 0.9299, 0.6699, 0.7257]], "relaxed_in": "r²SCAN+rVV10", "starting_structure": "a guess, made by putting other elements into another crystal's structure, and relaxing or resizing it with learned potentials"}, "values": {"sites": {"Be": {"Vzz_1e21_V_per_m2": -0.079, "asymmetry": 0.44, "isotope": "9Be", "quadrupole_coupling_size_MHz": 0.101, "highest_NQR_line_MHz": 0.052}, "Sb1": {"Vzz_1e21_V_per_m2": -12.3, "asymmetry": 0.72, "Vzz_axis": "towards a neighbouring F", "isotope": "121Sb", "quadrupole_coupling_size_MHz": 161, "highest_NQR_line_MHz": 44.6}, "Sb2": {"Vzz_1e21_V_per_m2": 11.7, "asymmetry": 0.96, "Vzz_axis": "at 55° to its shortest bond (to F)", "isotope": "121Sb", "quadrupole_coupling_size_MHz": 153, "highest_NQR_line_MHz": 40.8}, "F1": {"Vzz_1e21_V_per_m2": 14.8, "asymmetry": 0.23}, "F2": {"Vzz_1e21_V_per_m2": 18.0, "asymmetry": 0.05}, "F3": {"Vzz_1e21_V_per_m2": 14.9, "asymmetry": 0.2}, "F4": {"Vzz_1e21_V_per_m2": 18.4, "asymmetry": 0.02}, "F5": {"Vzz_1e21_V_per_m2": 18.3, "asymmetry": 0.08}, "F6": {"Vzz_1e21_V_per_m2": 17.8, "asymmetry": 0.01}, "F7": {"Vzz_1e21_V_per_m2": 18.2, "asymmetry": 0.04}, "F8": {"Vzz_1e21_V_per_m2": 18.5, "asymmetry": 0.04}, "F9": {"Vzz_1e21_V_per_m2": 14.1, "asymmetry": 0.28}, "F10": {"Vzz_1e21_V_per_m2": 17.0, "asymmetry": 0.1}, "F11": {"Vzz_1e21_V_per_m2": 13.7, "asymmetry": 0.36}, "F12": {"Vzz_1e21_V_per_m2": 17.0, "asymmetry": 0.04}}}, "ground_state": {"method": "r²SCAN+rVV10", "program": "dft", "energy_above_hull_meV_per_atom": 0, "magnetic_order": "none"}, "notes_on_the_results": {"notes": ["By Löwdin's projections, Sb1's p orbital along the axis of Vzz holds 0.48 electrons, and the two across it 0.48 each on average; Sb2's p orbital along the axis of Vzz holds 0.48 electrons, and the two across it 0.49 each on average. These counts move charge from anions to cations, so they compare only between sites with like neighbours, and to about 0.03 electron. In our tests an imbalance of under 0.2 electron followed the gradient poorly.", "Where the asymmetry is near 1, Vzz's sign and axis say little."]}, "run_times": {"this_property": ["r²SCAN+rVV10 single point with electric field gradients (15 atoms, 224 k-points): 16 s on 16 vCPUs (Intel Xeon).", "r²SCAN+rVV10 single point (15 atoms, 224 k-points): 29 s on 16 vCPUs (Intel Xeon).", "Together these used 12 vCPU-minutes."]}}